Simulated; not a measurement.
{"formula": "CaCuGe3", "space_group": "I4mm", "property": "relaxed structure and formation energy", "method": {"name": "r²SCAN", "program": "dft", "known_error": "On alloys and other crystals with few anions or none in our tests, it missed measured formation enthalpies by 0.05 eV per atom and volumes by 1.5% on average. Its competing phases and elements may have used any of our builds. Put on one zero, their energies agreed within 0.13 meV per atom in nine of ten, but about one magnetic run in fifty ended in another state."}, "notes": ["A learned potential took the relaxation's first steps, and DFT finished it. No distortion of lower symmetry was looked for, except any that an order of spins or orbitals brings, so the crystal may be unstable against one.", "The hull is built from a list of measured and predicted phases of these elements, in the same method. Most of those were relaxed by a learned potential and then loosely by DFT, which in a few left the potential's cell as it was.", "In our tests the cohesive energies of 22 transition metals missed by 0.4 eV per atom on average, and a compound carries its elements' errors in proportion.", "The states at the Fermi level are averaged over about 0.1 eV.", "A label such as Ge1 counts that element's sites, in the structure's order.", "The formation energy is relative to fcc Ca, fcc Cu and diamond Ge."], "values": {"formation_energy_eV_per_atom": -0.281, "energy_above_hull_meV_per_atom": 94, "cohesive_energy_eV_per_atom": 3.8, "band_gap_eV": 0.0, "states_at_fermi_level_per_eV_per_atom": 0.22, "unenhanced_sommerfeld_coefficient_mJ_per_K2_per_mol_of_atoms": 0.52, "density_g_per_cm3": 5.61, "volume_Å3_per_atom": 19.04, "magnetic_order": "none", "dimensions_of_bonding": 3, "is_polar": true, "nearest_neighbours_Å": {"Cu–Ge": 2.37, "Ca–Ge": 3.25}, "neighbours": {"Ca": "12 Ge (4 at 3.25, 4 at 3.28 and 4 at 3.33 Å) and 5 Cu (4 at 3.40 and 1 at 3.54 Å) [1 more Ge at 3.99 Å]", "Cu": "5 Ge (1 at 2.37 and 4 at 2.45 Å) and 5 Ca (4 at 3.40 and 1 at 3.54 Å)", "Ge1": "1 Cu at 2.37 Å, 4 Ge at 2.64 Å and 4 Ca at 3.25 Å", "Ge2": "2 Cu at 2.45 Å, 2 Ge at 2.64 Å and 4 Ca (2 at 3.28 and 2 at 3.33 Å) [4 more Ge at 3.10 Å]"}, "lowest_mixture_of_other_formulas": [{"formula": "Ca2CuGe3", "space_group": "Fmmm", "share_of_atoms": 0.4, "formation_energy_eV_per_atom": -0.593, "structure_is_from": "Alexandria"}, {"formula": "CaCu2Ge2", "space_group": "I4/mmm", "share_of_atoms": 0.333, "formation_energy_eV_per_atom": -0.414, "structure_is_from": "the Materials Project"}, {"formula": "Ge", "share_of_atoms": 0.267}], "energy_above_that_mixture_meV_per_atom": 94}, "structure": {"cell": {"a": 4.385, "c": 9.901}, "sites": [["Ca", "2a", 0, 0, 0], ["Cu", "2a", 0, 0, 0.358], ["Ge", "2a", 0, 0, 0.5971], ["Ge", "4b", 0, 0.5, 0.2465]], "relaxed_in": "r²SCAN", "before_relaxation": {"source": "a calculated one from the Open Quantum Materials Database", "space_group": "I4mm", "cell": {"a": 4.41, "c": 9.975}, "sites": [["Ca", "2a", 0, 0, 0], ["Cu", "2a", 0, 0, 0.3583], ["Ge", "2a", 0, 0, 0.5964], ["Ge", "4b", 0, 0.5, 0.2459]]}}, "notes_on_the_results": {"notes": ["Another structure of this formula, one from Alexandria in space group P2/m, lies 33 meV per atom below the crystal. That structure has a formation energy of −0.314 eV per atom and 19.3 Å³ per atom, and is listed with 10 atoms in its primitive cell. On its own mesh of k-points, that structure's gap is zero in r²SCAN.", "No moments survive from a start with parallel spins."]}, "run_times": {"relaxation_and_ground_state": ["The learned potential PET-MAD, first guess at the structure, which DFT may not use (5 atoms): 16 s on 4 vCPUs (AMD EPYC).", "r²SCAN single point, 4 runs (5 atoms): from 9 s (400 k-points, light settings) to 17 s (972 k-points) on 4 vCPUs (Intel Xeon), summing to 52 s.", "r²SCAN relaxation (5 atoms, 400 k-points, 5 steps): 19 s on 4 vCPUs (Intel Xeon).", "r²SCAN single point with band energies (5 atoms, 512 k-points, bands at 199 k-points): 32 s on 4 vCPUs (Intel Xeon).", "Together these used 7.9 vCPU-minutes."]}}